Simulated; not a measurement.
{"formula": "La2MnAgN", "space_group": "P4/mmm", "property": "magnetic ground state among collinear orders", "method": {"name": "r²SCAN", "program": "dft", "known_error": "On metals of V to Ni other than oxides and halides in our tests, it told rightly whether a magnet has a net moment or is an antiferromagnet in 82 of 96, made strong magnets' net moments 14% too large on average, and gave moments to 13 of 22 that have no magnetic order. Its competing phases and elements may have used any of our builds. Put on one zero, their energies agreed within 0.13 meV per atom in nine of ten, but about one magnetic run in fifty ended in another state."}, "notes": ["The moments are spins alone, and a site's is that within a sphere whose radius is about 0.4 of its atom's shortest bond.", "Plain r²SCAN's moments in the antiferromagnetic metals that we tested were about right where the measured ones are large, but 1 to 2 μB too high where those are about 2 μB or less. Plain r²SCAN also gives moments, small or large, to many metals that have no magnetic order."], "caution": "Some of these results are doubtful; see the notes after them.", "values": {"magnetic_order": "antiferromagnetic", "kind_of_order_is_decided_in_this_method": true, "net_moment_μB_per_formula_unit": 0.0, "site_moments_μB": {"Mn": [2.88, -2.88], "Ag": [0.04, -0.04]}, "list_of_orders": [{"order": "the ground state's order (spins opposed in all of the Mn–Mn pairs at 3.89 Å and none at 5.31 Å)", "energy_meV_per_magnetic_atom": -179}, {"order": "spins opposed in all of the Mn–Mn pairs at 3.89 Å and 1/4 at 5.31 Å", "energy_meV_per_magnetic_atom": -171}, {"order": "spins opposed in all of the Mn–Mn pairs at 3.89 Å and 3/4 at 5.31 Å", "energy_meV_per_magnetic_atom": -163}, {"order": "spins opposed in all of the Mn–Mn pairs at 3.89 Å and all at 5.31 Å", "energy_meV_per_magnetic_atom": -162}, {"order": "parallel spins", "energy_meV_per_magnetic_atom": 0}]}, "structure": {"cell": {"a": 5.317, "c": 3.818}, "sites": [["La", "2e", 0, 0.5, 0.5], ["Mn", "1a", 0, 0, 0], ["Ag", "1c", 0.5, 0.5, 0], ["N", "1b", 0, 0, 0.5]], "relaxed_in": "r²SCAN", "starting_structure": "a calculated one from the Alexandria database"}, "ground_state": {"method": "r²SCAN", "program": "dft", "energy_above_hull_meV_per_atom": 3}, "notes_on_the_results": {"notes": ["By their coarse meshes of k-points, the list's energies can be several meV off.", "Spins are opposed in all of the Mn–Mn pairs at 3.82 Å and in none at 5.32 Å. The spins form alternating (001) layers, 3.8 Å apart. The pairs that N bridges at over 140° are Mn–N–Mn at 3.82 Å (180°), all opposed.", "This is the lowest state found from eight collinear starts. The list's distances and energies, per Mn, are from rougher runs with fewer k-points, on the structure relaxed from parallel spins. With the two compared states relaxed and with the full k-points, this state lies 201 meV per Mn below parallel spins. The list leaves out further states, from −148 up."]}}